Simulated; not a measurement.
{"formula": "W3Mo2Cr", "space_group": "Cmmm", "property": "plasma frequency and Fermi velocity", "method": {"name": "r²SCAN", "program": "The DFT code and BoltzTraP2 26.3.1", "known_error": "In our tests on 28 metals, its plasma frequencies missed the measured ones by 13% in the median and were mostly too high, most of all in the magnets Fe and FeSn, at 1.7 and 2.6 times the measured."}, "notes": ["BoltzTraP2 interpolated the bands from 9936 irreducible k-points. The sums over the Fermi surface are at 300 K, without spin–orbit coupling. The plasma frequency is Drude's, unscreened. All electrons are taken to have one mean free path λ, which isn't calculated. Correlations that make electrons heavier are left out.", "These are the figures of the magnetic order that is given, and can change much with that order.", "The remaining notes are on the crystal's structure and ground state.", "r²SCAN puts the magnetic metals Cr, Fe and Co too low in energy beside many of their compounds, so one that has been made can seem unstable, most of all where that element is among its competing phases."], "caution": "The crystal's structure or ground state is in some doubt; see the notes after the results.", "values": {"plasma_frequency_eV": 5.49, "rms_fermi_velocity_1e5_m_per_s": 5.78, "resistivity_times_mean_free_path_1e-16_ohm_m2": 10.3, "lowest_plasma_frequency_eV": 5.29, "highest_plasma_frequency_eV": 5.66, "resistivity_times_mean_free_path_along_best_axis_1e-16_ohm_m2": 9.75, "resistivity_times_mean_free_path_along_worst_axis_1e-16_ohm_m2": 11.0, "spin_polarisation_of_current_percent": -15}, "structure": {"cell": {"a": 4.403, "b": 13.223, "c": 6.225}, "sites": [["W", "4k", 0, 0, 0.2535], ["W", "8n", 0, 0.3313, 0.2566], ["Mo", "2b", 0.5, 0, 0], ["Mo", "2c", 0.5, 0, 0.5], ["Mo", "4i", 0, 0.1669, 0], ["Cr", "4j", 0, 0.1679, 0.5]], "relaxed_in": "r²SCAN", "starting_structure": "a calculated one from the Alexandria database"}, "ground_state": {"method": "r²SCAN", "program": "dft", "energy_above_hull_meV_per_atom": 82, "magnetic_order": "ferromagnetic", "kind_of_order_is_decided_in_this_method": false}, "notes_on_the_results": {"notes": ["The plasma frequency is 5.66 eV along c, 5.52 along a and 5.29 along b, with a root mean square of 5.49.", "The resistivity times λ is 9.75 × 10⁻¹⁶ Ω m² along c, 10.2 along a and 11.0 along b, with a harmonic mean of 10.3.", "The mean plasma frequency is 3.59 eV for the majority spin and 4.16 eV for the minority spin, which add in squares. In these sums the two spins have 0.25 and 0.28 states per eV and atom, with root-mean-square velocities of 5.49 and 6.02 × 10⁵ m/s. With one relaxation time, the current's spin polarisation is 15%, in favour of the minority spin.", "In these bands the largest site moment is 0.13 μB, against the ground state's 0.28 μB.", "The remaining notes are on the crystal's structure and ground state.", "The magnetic order is undecided, since the lowest states are too close to rank with confidence. DFT often gives a metal weak moments that the real one lacks, so this one's may not be real."]}, "run_times": {"this_property": ["r²SCAN single point with band energies, 39 runs (12 atoms, 480 k-points, spin-polarised): from 22 s (bands at 88 k-points) to 3.0 min (bands at 496 k-points) on 16 vCPUs, summing to 41 min.", "BoltzTraP2, band interpolation and Boltzmann transport, 4 runs (12 atoms): from 19 s (20 bands, 88 irreducible k-points) to 35 s (22 bands, 1,296 irreducible k-points) on 4 vCPUs (AMD EPYC), summing to 96 s.", "BoltzTraP2, band interpolation and Boltzmann transport, 2 runs (12 atoms): 56 s (23 bands, 3,531 irreducible k-points) and 6.1 min (25 bands, 9,936 irreducible k-points) on 32 vCPUs (AMD EPYC).", "Together these used 15 vCPU-hours."]}}